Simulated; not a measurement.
{"formula": "Ca2LaAlN", "space_group": "P4/mmm", "property": "magnetic moments under pressure", "method": {"name": "r²SCAN, from cells of slightly less and more volume with the shape and atoms relaxed, at 0 K", "program": "dft", "known_error": "In our tests of r²SCAN on three strongly magnetic metals, the net moment's fall with pressure was within 12% of the measured one in two of them, but three times too small in YFe₂, and in 29 crystals whose d ln m/d ln V was 1 or more, another meta-GGA found no magnetic order in half, and typically differed by a factor of two in the rest."}, "caution": "The crystal's structure or ground state is in some doubt; see the notes after the results.", "values": {"log_moment_slope_with_log_volume": -1.3, "hydrostatic_bulk_modulus_GPa": 57.6}, "structure": {"cell": {"a": 4.928, "c": 5.042}, "sites": [["Ca", "2e", 0, 0.5, 0.5], ["La", "1a", 0, 0, 0], ["Al", "1c", 0.5, 0.5, 0], ["N", "1b", 0, 0, 0.5]], "relaxed_in": "r²SCAN", "starting_structure": "a calculated one from the Alexandria database"}, "ground_state": {"method": "r²SCAN", "program": "dft", "energy_above_hull_meV_per_atom": 19, "magnetic_order": "ferromagnetic", "kind_of_order_is_decided_in_this_method": false}, "notes_on_the_results": {"notes": ["With 2% less and more volume (steps of 0.02 in ln V), and the shape and atoms relaxed, in the same magnetic order, the pressure changes by +1.20 and −1.11 GPa, which is a bulk modulus of 57.6 GPa. Each 1% of volume changes a by 0.40% and c by 0.21%.", "The integral of the spin density's size, which is 0.14 μB per atom, changes by +2.41% when squeezed and by −2.77% when stretched, so d ln m/d ln V is −1.30. The net moment changes by +0.014 and −0.017 μB per formula unit.", "The remaining notes are on the crystal's structure and ground state.", "The magnetic order is undecided, since the lowest states are too close to rank with confidence. DFT often gives a metal weak moments that the real one lacks, so this one's may not be real."]}, "run_times": {"this_property": ["r²SCAN relaxation in a fixed cell, 7 runs (5 atoms, 686 k-points, spin-polarised, 1 step): 9 to 11 s each on 16 vCPUs (AMD EPYC), summing to 74 s."]}}